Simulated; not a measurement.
{"formula": "NbPt6Al", "space_group": "P4/mmm", "property": "plasma frequency and Fermi velocity", "method": {"name": "r²SCAN", "program": "The DFT code and BoltzTraP2 26.3.1", "known_error": "In our tests on 28 metals, its plasma frequencies missed the measured ones by 13% in the median and were mostly too high, most of all in the magnets Fe and FeSn, at 1.7 and 2.6 times the measured."}, "notes": ["BoltzTraP2 interpolated the bands from 1014 irreducible k-points. The sums over the Fermi surface are at 300 K, without spin–orbit coupling. The plasma frequency is Drude's, unscreened. All electrons are taken to have one mean free path λ, which isn't calculated. Correlations that make electrons heavier are left out."], "structure": {"cell": {"a": 3.941, "c": 7.843}, "sites": [["Nb", "1a", 0, 0, 0], ["Pt", "1c", 0.5, 0.5, 0], ["Pt", "1d", 0.5, 0.5, 0.5], ["Pt", "4i", 0, 0.5, 0.2492], ["Al", "1b", 0, 0, 0.5]], "relaxed_in": "r²SCAN", "starting_structure": "a calculated one from the Alexandria database"}, "values": {"plasma_frequency_eV": 1.99, "rms_fermi_velocity_1e5_m_per_s": 3.3, "resistivity_times_mean_free_path_1e-16_ohm_m2": 45.0, "lowest_plasma_frequency_eV": 1.94, "highest_plasma_frequency_eV": 2.09, "resistivity_times_mean_free_path_along_best_axis_1e-16_ohm_m2": 39.6, "resistivity_times_mean_free_path_along_worst_axis_1e-16_ohm_m2": 48.2}, "ground_state": {"method": "r²SCAN", "program": "dft", "energy_above_hull_meV_per_atom": 8, "magnetic_order": "none"}, "notes_on_the_results": {"notes": ["The plasma frequency is 1.94 eV in the ab plane and 2.09 along c, with a root mean square of 1.99. On their own k-mesh, these sums have 0.21 states per eV and atom at the Fermi level.", "The resistivity times λ is 48.2 × 10⁻¹⁶ Ω m² in the ab plane and 39.6 along c, with a harmonic mean of 45.0."]}, "run_times": {"this_property": ["r²SCAN single point with band energies, 2 runs (8 atoms, 384 k-points): 13 s (bands at 72 k-points) and 14 s (bands at 168 k-points) on 4 vCPUs (AMD EPYC).", "r²SCAN single point with band energies, 5 runs (8 atoms, 384 k-points): from 9 s to 14 s (both of those: bands at 320 k-points) on 16 vCPUs (AMD EPYC), summing to 58 s.", "BoltzTraP2, band interpolation and Boltzmann transport, 4 runs (8 atoms, 8 bands): from 3 s (168 irreducible k-points) to 10 s (1,014 irreducible k-points) on 4 vCPUs (AMD EPYC), summing to 21 s.", "Together these used 19 vCPU-minutes."]}}